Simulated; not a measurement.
{"formula": "MnFeSi2O6", "space_group": "C2/c", "property": "electric field gradients and quadrupole couplings", "method": {"name": "r²SCAN+U (U = 1.7 eV on Mn and 2.5 eV on Fe)", "program": "dft", "known_error": "In our tests on 74 crystals, none a known magnet or with a U, 83 quadrupole couplings lay typically 10% from the measured ones, but small ones can be far off, and in four salts with nearly degenerate d orbitals Fe's Mössbauer splittings were mostly 1.6 to 3 times too large."}, "notes": ["The gradients are for atoms at rest. Vzz is the tensor's principal value of largest size. A coupling is the size of eQVzz/h, for the isotope's tabulated quadrupole moment Q (Stone, IAEA, INDC(NDS)-0833, 2021). A site's number counts its element's sites in the structure's order.", "The gradients are those of the magnetic state, whose order, uneven filling of the orbitals or slight distortion can give a site a gradient or an asymmetry that the structure's symmetry forbids. Where it makes a site's atoms differ, the largest is given. An NQR line leaves out the hyperfine field of that order, which would split it.", "The remaining notes are on the crystal's structure and ground state.", "In our tests on oxides, the gap in r²SCAN with a U missed measured ones by 0.5 eV on average, and was about as often too wide as too narrow.", "r²SCAN+U can choose the wrong magnetic order, or give one to a crystal that really has none."], "caution": "Some of these results are doubtful; see the notes after them.", "values": {"sites": {"Mn": {"Vzz_1e21_V_per_m2": -2.92, "asymmetry": 0.72, "Vzz_axis": "towards a neighbouring O", "isotope": "55Mn", "quadrupole_coupling_size_MHz": 23.3, "highest_NQR_line_MHz": 6.45}, "Fe": {"Vzz_1e21_V_per_m2": 8.92, "asymmetry": 0.16}, "Si": {"Vzz_1e21_V_per_m2": -2.59, "asymmetry": 0.23}, "O1": {"Vzz_1e21_V_per_m2": 5.36, "asymmetry": 0.86, "isotope": "17O", "quadrupole_coupling_size_MHz": 3.31, "highest_NQR_line_MHz": 0.897}, "O2": {"Vzz_1e21_V_per_m2": 4.77, "asymmetry": 0.29, "isotope": "17O", "quadrupole_coupling_size_MHz": 2.95, "highest_NQR_line_MHz": 0.87}, "O3": {"Vzz_1e21_V_per_m2": 8.67, "asymmetry": 0.24, "isotope": "17O", "quadrupole_coupling_size_MHz": 5.37, "highest_NQR_line_MHz": 1.59}}}, "structure": {"cell": {"a": 9.852, "b": 9.311, "c": 5.318, "beta": 109.41}, "sites": [["Mn", "4e", 0, 0.1013, 0.25], ["Fe", "4e", 0, 0.7487, 0.25], ["Si", "8f", 0.1992, 0.4157, 0.2313], ["O", "8f", 0.1213, 0.2646, 0.1258], ["O", "8f", 0.1261, 0.0875, 0.6613], ["O", "8f", 0.1464, 0.5265, 0.9754]], "relaxed_in": "r²SCAN+U (U = 1.7 eV on Mn and 2.5 eV on Fe)", "starting_structure": "a calculated one from the Alexandria database"}, "ground_state": {"method": "r²SCAN+U", "program": "dft", "energy_above_hull_meV_per_atom": 3, "magnetic_order": "antiferromagnetic"}, "notes_on_the_results": {"notes": ["By Löwdin's projections, Mn's d orbitals hold 5.22 electrons, and dxy + dx²−y² − (dxz + dyz)/2 − dz² is −0.01, with z along the axis of Vzz. These counts move charge from anions to cations, so they compare only between sites with like neighbours, and to about 0.03 electron. A positive imbalance makes Vzz more positive, but uneven p orbitals, which aren't counted, often outweigh it.", "Where the asymmetry is near 1, Vzz's sign and axis say little.", "The remaining notes are on the crystal's structure and ground state.", "The crystal's relaxation moved far from the starting structure.", "The electrons with a U may settle in several states, and this is the lowest that a search found in this cell."]}, "run_times": {"this_property": ["r²SCAN+U single point with electric field gradients (20 atoms, 168 k-points, spin-polarised): 46 s on 16 vCPUs (AMD EPYC).", "r²SCAN+U single point (20 atoms, 168 k-points, spin-polarised): 33 s on 16 vCPUs (AMD EPYC).", "Together these used 21 vCPU-minutes."]}}